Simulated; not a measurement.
{"formula": "AgPdSe4", "space_group": "P2/m", "property": "orbital make-up of the electronic states", "method": {"name": "r²SCAN, with Löwdin's projections of the states", "program": "our DFT code", "known_error": "In our tests on 61 crystals, our DFT code and VASP agreed within 0.05 eV on a centre and 1 point on a share nine times in ten, but another choice of orbitals often changes a share by 10 to 60% of itself, and typically moves a centre by 0.1 eV, or by 0.3 for an early metal's d and 0.7 for a metal's p."}, "notes": ["Our DFT code projects the states on free atoms' orbitals, made orthogonal by Löwdin's method, and our own script averages over energy, so counts and shares are approximate.", "A shell's centre is the mean energy of the middle 80% of its filled states, over all its element's atoms, and its marks are the means around their 10% and 90% points. Its count includes its share of the bonds, so a formally empty shell has one too.", "Energies are from the Fermi level, and states are counted down to −12 eV, or −17 for Se 4p. A shell may have gaps between its marks, so its centre is a mean and needn't be a level. Weight in a distant band can pull a mark far out, and the centre too.", "Densities of states are of both spins, and are converged to about 5%, except beside narrow peaks and in dips. Those at the Fermi level are averaged over about 0.1 eV, so beside a steep edge they take in its tail.", "The rest of the states lies in shells that aren't named, such as most elements' outer s, or in no orbital, as between the atoms. Most metals' empty p shells aren't projected on, so their neighbours' counts and shares take in part of that weight.", "These states are calculated without spin–orbit coupling, which would split Se 4p."], "structure": {"cell": {"a": 4.852, "b": 3.824, "c": 7.204, "beta": 92.46}, "sites": [["Ag", "1a", 0, 0, 0], ["Pd", "1f", 0, 0.5, 0.5], ["Se", "2m", 0.3092, 0, 0.3918], ["Se", "2n", 0.2233, 0.5, 0.8212]], "relaxed_in": "r²SCAN", "starting_structure": "a calculated one from the Alexandria database"}, "values": {"filled_shells": {"Ag 4d": {"electrons_per_atom": 9.6, "centre_eV": -4.85, "lower_mark_eV": -5.9, "upper_mark_eV": -3.4}, "Pd 4d": {"electrons_per_atom": 8.8, "centre_eV": -3.93, "lower_mark_eV": -5.7, "upper_mark_eV": -2.1}, "Se 4p": {"electrons_per_atom": 4.3, "centre_eV": -3.52, "lower_mark_eV": -6.2, "upper_mark_eV": -1.1}}, "states_at_the_fermi_level_per_eV_per_atom": 0.43, "mean_states_per_eV_per_atom_in_ranges_from_the_fermi_level": {"−1.5 to 0 eV": 0.38, "−0.3 to 0 eV": 0.35, "0 to 0.3 eV": 0.52, "0 to 1.5 eV": 0.54}, "shares_at_the_fermi_level_percent": {"Se 4p": 69, "Pd 4d": 17, "Ag 4d": 8, "the rest": 6}, "states_at_the_fermi_level_per_eV_per_atom_of_its_element": {"Ag 4d": 0.2, "Pd 4d": 0.44, "Se 4p": 0.45}}, "ground_state": {"method": "r²SCAN", "program": "our DFT code", "energy_above_hull_meV_per_atom": 52, "magnetic_order": "none"}, "notes_on_the_results": {"notes": ["Within 1.5 eV of the Fermi level the density of states, per eV and atom and averaged over about 0.1 eV, is highest (0.78) at −1.40 eV. Within 1.5 eV of the Fermi level it is lowest (0.18) at the upper end of that range."]}, "run_times": {"this_property": ["Our DFT code, r²SCAN single point with density of states (6 atoms, 360 k-points, 2,142-point k-mesh for the density of states): 25 s on 16 vCPUs (AMD EPYC)."]}}